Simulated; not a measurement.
{"material": "amorphous Al₇₂Sr₁₇Si₁₁ oxynitride with 23% N", "family": "silicate glasses and oxynitrides", "design": {"base": "Al", "second": "Si", "second_percent": 11, "third": "Sr", "third_percent": 17, "fourth": null, "fourth_percent": 0, "nitrogen": 23}, "nominal_atomic_percent": {"Al": 31.06, "N": 13.08, "O": 43.79, "Si": 4.74, "Sr": 7.33}, "method": "One cell of this glass, which learned potentials quenched from the melt and DFT then relaxed. One cell's values scatter about the glass's. Springs kept the hot anions from pairing. So fast a quench leaves more disorder than a real glass has, and the composition may really crystallise or unmix. VASP then calculated the cells in r²SCAN+rVV10 at one k-point, without spin. A cell counts as relaxed if no force is over 0.15 eV/Å. A learned potential proposes how the ions follow a strain or a field, and directions in which it slides are pinned. That can leave one cell's modulus a fifth too high. The moduli are Voigt's averages, an upper bound. Neighbours are counted within 1.32 times the cation's usual distance to its three nearest anions, and their means are over the cations. The mean bond length averages each kind of bond's median. The formation energy is from the elements' crystals and molecules, whose runs had their own cutoff and k-meshes, with no correction. The electrons' responses are plain r²SCAN's. The spectrum is of independent electrons on a finer mesh, with the empty bands raised by HSE06's shift. Tauc's line is fitted where α is 30,000 to 200,000 per cm, and no gap is given where it ends well below the cells' lowest transitions. The index is at 633 nm, from ε∞ in a finite field, with that spectrum's dispersion.", "check_against_measurements": {"summary": "Against measurements on dense films and bulk glasses of oxides and oxynitrides, this method's mean error, and its root-mean-square error in a change, were: density 1% low and 5% (45 cases); Young's modulus 18% low and 21% (29 cases); index 1% high and 3% (34 cases); dielectric constant κ 3% low and 37% (76 cases); Tauc gap 13% low and 23% (31 cases, and 1 with no value). Over amorphous materials of all sorts, they were 1% high and 2% for 50 bond lengths, and 1% high and 13% for 53 coordination numbers. No formation energy or thermal conductivity was compared.", "properties": {"density": {"bar": "met", "least_change_taken_as_resolved": "12%"}, "Young's modulus": {"bar": "missed, with an error in a change of 21% (23% among films), against a bar of 11% and 64% for predicting no change", "least_change_taken_as_resolved": "26%"}, "refractive index": {"bar": "missed, with an error in a change of 4.1% among films, against a bar of 3.5% and 19% for predicting no change", "least_change_taken_as_resolved": "7%"}, "dielectric constant κ": {"bar": "missed, with an error in a change of 37% (45% among films), against a bar of 15% and 90% for predicting no change", "least_change_taken_as_resolved": "57%"}, "Tauc gap": {"bar": "missed, with an error in a change of 23%, against a bar of 9% and 39% for predicting no change", "least_change_taken_as_resolved": "26%"}, "mean bond length": {"bar": "missed, with an error in a change of 2.7% among films, against a bar of 2% and 22% for predicting no change", "least_change_taken_as_resolved": "4%"}, "mean coordination number": {"bar": "missed, with an error in a change of 13% (15% among films), against a bar of 10% and 69% for predicting no change", "least_change_taken_as_resolved": "17%"}}}, "atoms_in_the_cell": {"Al": 31, "N": 13, "O": 44, "Si": 5, "Sr": 7}, "density_g_per_cm3": 3.453, "youngs_modulus_gpa": 137.987, "mean_coordination": 4.837, "mean_bond_length_angstrom": 2.032, "formation_energy_ev_per_atom": -2.757, "static_dielectric_constant": 9.918, "refractive_index": 1.785, "tauc_gap_ev": 4.869, "bulk_modulus_gpa": 109.577, "shear_modulus_gpa": 53.478, "electronic_dielectric_constant": 3.117, "hse06_gap_between_levels_at_gamma_ev": 4.36, "failures": [], "structure_from_the_learned_potential": {"cubic_cell_side_angstrom": 10.624, "positions_angstrom": {"Al": [[6.602, 6.675, 9.724], [1.521, 10.043, 7.056], [0.981, 2.889, 6.711], [10.295, 6.375, 3.677], [4.419, 9.475, 8.479], [1.873, 4.365, 4.4], [9.353, 9.158, 5.545], [2.891, 1.317, 4.614], [6.779, 2.011, 2.117], [10.436, 4.225, 9.293], [5.335, 0.135, 3.017], [5.798, 0.719, 10.19], [2.139, 7.302, 4.873], [9.103, 0.878, 3.1], [1.617, 1.608, 1.945], [4.22, 3.073, 2.854], [7.065, 5.023, 2.724], [3.902, 9.231, 5.656], [7.657, 3.582, 10.348], [9.697, 3.582, 2.52], [1.663, 5.841, 7.387], [2.719, 3.293, 10.574], [5.474, 7.84, 3.84], [0.696, 1.397, 9.58], [3.715, 6.146, 9.658], [5.102, 3.605, 9.178], [2.004, 9.585, 10.328], [3.182, 1.075, 8.153], [8.625, 3.498, 5.131], [6.59, 8.361, 6.846], [7.224, 4.215, 7.682]], "N": [[1.848, 5.712, 5.624], [2.604, 9.86, 8.631], [9.723, 0.625, 9.572], [8.427, 4.579, 1.364], [9.367, 7.383, 4.995], [1.315, 1.399, 7.761], [10.241, 5.802, 10.251], [2.789, 2.959, 1.703], [6.629, 4.875, 9.397], [4.543, 1.607, 3.906], [4.825, 8.552, 7.027], [8.177, 5.06, 4.209], [4.95, 7.178, 10.532]], "O": [[7.358, 10.412, 10.386], [0.928, 3.098, 10.164], [2.13, 8.83, 5.757], [0.805, 7.097, 8.286], [2.987, 8.832, 1.007], [4.892, 9.766, 10.205], [1.551, 0.557, 0.392], [5.403, 3.691, 7.415], [6.632, 7.289, 5.292], [3.24, 0.375, 6.144], [8.532, 2.574, 3.555], [1.964, 0.546, 3.33], [7.166, 0.54, 3.109], [9.597, 6.934, 2.115], [5.338, 8.968, 2.13], [0.572, 8.482, 10.476], [2.195, 6.402, 10.512], [3.853, 7.463, 4.377], [7.906, 5.585, 6.779], [5.98, 3.595, 2.431], [3.57, 4.48, 3.799], [7.936, 7.118, 0.233], [10.438, 9.695, 6.846], [3.978, 4.536, 10.317], [0.841, 4.316, 7.835], [5.231, 9.602, 4.463], [9.615, 10.222, 4.169], [8.113, 2.057, 0.879], [6.279, 2.408, 9.847], [9.287, 10.485, 1.569], [7.838, 9.585, 6.47], [7.586, 2.911, 6.408], [5.435, 1.055, 1.36], [10.543, 2.034, 2.299], [7.066, 7.724, 8.393], [1.263, 7.196, 3.378], [0.296, 4.637, 3.388], [8.862, 3.488, 8.972], [3.541, 2.408, 9.266], [2.077, 2.802, 5.279], [3.31, 5.931, 8.009], [4.997, 0.574, 8.293], [6.089, 6.502, 2.818], [10.115, 2.942, 5.837]], "Si": [[4.58, 8.62, 0.686], [0.814, 6.95, 9.906], [9.073, 6.075, 0.809], [8.071, 6.329, 5.341], [8.697, 0.608, 0.213]], "Sr": [[0.731, 9.288, 2.452], [7.821, 8.684, 2.1], [3.372, 6.075, 2.03], [9.113, 1.202, 7.31], [9.182, 8.74, 8.821], [5.8, 1.367, 6.077], [4.564, 5.518, 6.031]]}}, "structure_relaxed_by_dft": {"cubic_cell_side_angstrom": 10.599, "positions_angstrom": {"Al": [[6.592, 6.667, 9.692], [1.496, 10.016, 7.057], [0.961, 2.883, 6.667], [10.3, 6.372, 3.661], [4.405, 9.478, 8.496], [1.864, 4.356, 4.365], [9.335, 9.119, 5.531], [2.917, 1.332, 4.625], [6.814, 2.02, 2.181], [10.387, 4.207, 9.253], [5.329, 0.145, 3.02], [5.776, 0.734, 10.2], [2.138, 7.297, 4.874], [9.101, 0.869, 3.096], [1.616, 1.603, 1.963], [4.228, 3.074, 2.834], [7.034, 5.028, 2.702], [3.892, 9.22, 5.652], [7.605, 3.58, 10.334], [9.663, 3.571, 2.496], [1.662, 5.81, 7.36], [2.7, 3.293, 10.551], [5.463, 7.826, 3.85], [0.701, 1.388, 9.551], [3.722, 6.119, 9.618], [5.073, 3.601, 9.15], [1.992, 9.564, 10.316], [3.177, 1.093, 8.097], [8.566, 3.477, 5.105], [6.57, 8.343, 6.829], [7.228, 4.172, 7.678]], "N": [[1.816, 5.696, 5.592], [2.582, 9.855, 8.62], [9.703, 0.616, 9.532], [8.401, 4.575, 1.35], [9.347, 7.35, 4.969], [1.286, 1.384, 7.715], [10.212, 5.792, 10.205], [2.784, 2.947, 1.704], [6.591, 4.875, 9.37], [4.569, 1.628, 3.916], [4.821, 8.584, 7.032], [8.101, 5.032, 4.201], [4.938, 7.186, 10.477]], "O": [[7.331, 10.38, 10.373], [0.907, 3.094, 10.138], [2.121, 8.838, 5.739], [0.83, 7.087, 8.249], [2.96, 8.787, 1.023], [4.845, 9.782, 10.226], [1.538, 0.557, 0.413], [5.406, 3.652, 7.394], [6.613, 7.264, 5.29], [3.267, 0.404, 6.158], [8.445, 2.566, 3.499], [1.988, 0.547, 3.348], [7.176, 0.493, 3.118], [9.585, 6.921, 2.107], [5.313, 8.95, 2.138], [0.563, 8.457, 10.458], [2.201, 6.386, 10.468], [3.85, 7.447, 4.402], [7.919, 5.535, 6.763], [5.967, 3.602, 2.405], [3.563, 4.482, 3.77], [7.922, 7.116, 0.224], [10.403, 9.623, 6.854], [3.974, 4.527, 10.318], [0.81, 4.3, 7.796], [5.215, 9.584, 4.457], [9.632, 10.209, 4.182], [8.106, 2.057, 0.876], [6.237, 2.419, 9.858], [9.275, 10.458, 1.562], [7.809, 9.569, 6.428], [7.565, 2.859, 6.393], [5.459, 1.068, 1.396], [10.518, 2.018, 2.339], [7.068, 7.694, 8.357], [1.288, 7.188, 3.36], [0.291, 4.632, 3.356], [8.802, 3.488, 8.929], [3.49, 2.438, 9.205], [2.086, 2.81, 5.265], [3.319, 5.867, 7.969], [4.99, 0.596, 8.323], [6.077, 6.518, 2.795], [10.084, 2.93, 5.762]], "Si": [[4.56, 8.603, 0.694], [0.815, 6.933, 9.868], [9.057, 6.067, 0.8], [8.054, 6.299, 5.33], [8.679, 0.608, 0.205]], "Sr": [[0.736, 9.274, 2.453], [7.792, 8.673, 2.083], [3.341, 6.102, 2.026], [9.108, 1.171, 7.255], [9.157, 8.712, 8.828], [5.847, 1.228, 6.076], [4.578, 5.422, 5.973]]}}, "run_times": ["melt and quench on the learned potential PET-MAD-S 1.6 (with VASP's single points, to correct its pressure), 6 runs (99 to 100 atoms): 2,549 to 2,767 s each on 4 vCPUs (Intel Xeon).", "r²SCAN+rVV10 relaxation in VASP, 6 runs (99 to 100 atoms): 208 to 716 s each on 16 vCPUs (AMD EPYC, Intel Xeon).", "r²SCAN response to a field in VASP, 4 runs (99 to 100 atoms): 747 to 1,230 s each on 16 vCPUs (AMD EPYC, Intel Xeon).", "r²SCAN+rVV10 force constants in VASP, 4 runs (99 to 100 atoms): 644 to 1,065 s each on 16 vCPUs (AMD EPYC, Intel Xeon).", "r²SCAN+rVV10 elastic constants in VASP, 6 runs (99 to 100 atoms): 585 to 1,150 s each on 16 vCPUs (AMD EPYC, Intel Xeon).", "HSE06 levels in VASP, 4 runs (99 to 100 atoms): 82 to 173 s each on 16 vCPUs (AMD EPYC, Intel Xeon).", "r²SCAN optical spectrum in VASP, 4 runs (99 to 100 atoms): 293 to 633 s each on 16 vCPUs (AMD EPYC, Intel Xeon)."]}